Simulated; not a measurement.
{"formula": "Mg2Ni3Ir", "space_group": "R-3m", "property": "magnetic ground state among collinear orders", "method": {"name": "r²SCAN", "program": "dft", "known_error": "On metals of V to Ni other than oxides and halides in our tests, it told rightly whether a magnet has a net moment or is an antiferromagnet in 82 of 96, made strong magnets' net moments 14% too large on average, and gave moments to 13 of 22 that have no magnetic order. Its competing phases and elements may have used any of our builds. Put on one zero, their energies agreed within 0.13 meV per atom in nine of ten, but about one magnetic run in fifty ended in another state."}, "notes": ["The moments are spins alone, and a site's is that within a sphere whose radius is about 0.4 of its atom's shortest bond.", "The values with spin–orbit coupling rest on a further run, with no atom moved and the spins started along c. All the others leave it out.", "The polarisation is averaged over about 0.1 eV.", "Moments that are too large can reverse the polarisation's sign, as they do in iron.", "In our tests r²SCAN made most magnetic metals' net moments too large, a few by over half. A weak moment can be several times too large, and even a large one may not be real."], "caution": "Some of these results are doubtful; see the notes after them.", "structure": {"cell": {"a": 4.786, "c": 12.346}, "sites": [["Mg", "6c", 0, 0, 0.3758], ["Ni", "9d", 0.5, 0, 0.5], ["Ir", "3a", 0, 0, 0]], "relaxed_in": "r²SCAN", "starting_structure": "a calculated one from the Alexandria database"}, "values": {"magnetic_order": "ferromagnetic", "kind_of_order_is_decided_in_this_method": false, "net_moment_μB_per_formula_unit": 0.46, "magnetisation_T": 0.066, "site_moments_μB": {"Ni": 0.16, "Ir": 0.06}, "spin_polarisation_at_fermi_level_percent": 6, "with_spin_orbit": {"sizes_of_spin_moments_μB": {"Ni": 0.2}, "net_spin_moment_μB_per_formula_unit": 0.58}, "without_it_on_the_same_k_points": {"sizes_of_spin_moments_μB": {"Ni": 0.18}, "net_spin_moment_μB_per_formula_unit": 0.5}, "list_of_orders": [{"order": "parallel spins", "energy_meV_per_magnetic_atom": 0}, {"order": "no moments", "energy_meV_per_magnetic_atom": 2.0}]}, "ground_state": {"method": "r²SCAN", "program": "dft", "energy_above_hull_meV_per_atom": 32}, "notes_on_the_results": {"notes": ["By their coarse meshes of k-points, the list's energies can be several meV off.", "The crystal lies 32 meV per atom above another structure of this formula, one built by analogy with a form of Mg₂IrAl₃, in space group P6_3/mmc.", "The magnetic order is undecided, since the lowest states are too close to rank with confidence. One of them has no moments, and the values are for another. DFT often gives a metal weak moments that the real one lacks, so this one's may not be real.", "This is the lowest state found from seven collinear starts. The list's distances and energies, per Ni, are from rougher runs with fewer k-points, on the structure relaxed from parallel spins. With the full k-points, and relaxed only where that promised a gain, the best other state lies 0.9 meV per Ni higher."]}}